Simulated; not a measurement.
{"material": "ZrO2 with Ba on 6.25% of the cation sites and compensating vacancies on 3.12% of the O sites, as a (001) film at +2% biaxial strain", "wanted": "its permittivity, stiffness and piezoelectric constants", "series": ["ZrO2 with n Ba on cation sites and n anion vacancies, in a cell of 32 formula units, as a (001) film at +2% strain: the number n changes", "Fluorite oxides with 2 Ba on cation sites and 2 anion vacancies, in a cell of 32 formula units, as a (001) film at +2% strain: the host changes", "ZrO2 with 2 X on cation sites and 2 anion vacancies, in a cell of 32 formula units, as a (001) film at +2% strain: the element X changes", "ZrO2 with 2 Ba on cation sites and 2 anion vacancies, in a cell of 32 formula units, as a (001) film: the strain changes"], "method": "Plane-wave PAW DFT in our DFT code, at 0 K, in a neutral periodic cell of 32 formula units, Zr30Ba2O62, with a smooth cutoff centred at 570 eV (510 in HSE06). Structures were searched with the learned potential PET-MAD, and relaxed on the forces of r²SCAN+rVV10. The cations are in one fixed quasi-random arrangement. Vacancies and guest anions are on the lowest sites that a search of each stress-free phase found. The search for the tetragonal phase leans against forms in which Hf and Zr lose their eighth bond, so such a form can lie lower. The film is a bulk cell with no surfaces, whose plane is held at this strain from the same composition's stress-free polar phase (positive is tensile). It can stretch and shear out of that plane. The other phases are clamped to that plane, each in the lowest of the orientations that fit it best. One that wasn't found may last in an orientation that fits less well. Values in r²SCAN, PBEsol and LDA are each relaxed again in that functional, on its own lattice. Gaps are between the last filled and the first empty level on four k-points that include Γ, after a search for lower electronic states, and HSE06's are on the r²SCAN+rVV10 structures. Optical permittivities and Born charges are by perturbation theory, on k-points that our DFT code refines. The ions' harmonic response, the stiffness and the Berry phases are by finite differences on the k-point (¼, ¼, ¼).", "definitions": "Permittivities are relative and at fixed strain, stiffnesses are at fixed field, and piezoelectric constants are the proper ones. All are those of one domain, with no part from moving walls, hopping defects or a change of phase. Axes 1, 2 and 3 are x, y and z, which lie along or near each cell's a, b and c. In the polar phase a is the long axis, and c points along the polarisation as counted from the fluorite structure. The tetragonal phase has a cell like the fluorite's, and its fourfold axis is that of its largest shift, which is usually a. d33f is along the normal of the film, with the plane across it clamped. A mean is a third of the trace. Stiffnesses are the slopes of the stress in the strained state, and C13 is that of σ3. The effective polar frequency is that at which one vibration with all the Born charges' strength would give the ions' part of the permittivity. The shifts are means along axis 3, for a field or a strain along it, and linearity is tested only there. Coordinations are Hoppe's effective ones.", "known_errors": ["Mean errors of r²SCAN+rVV10 against measurements at room temperature, with marks that were set beforehand: monoclinic and polar fluorites' static permittivity, 17% on 4 values (mark 25%); bulk yttria-stabilised zirconia's static permittivity, 21% on 4 values (mark 20%) and 44% on 1 change with doping, which misses; doped tetragonal and cubic films' static permittivity, 41% on 6 values (mark 25%), which misses; yttria-stabilised zirconia's optical permittivity, 9% on 1 value (mark 10%).", "For HfO2 and its alloys alone, the sizes were off by these amounts: static permittivity −31 to +145% (8 values).", "For ZrO2 and its alloys alone, the sizes were off by these amounts: static permittivity −11 to +27% (6 values); optical permittivity +9% (1 value).", "Laboratories differ by up to about half on these permittivities. Stiffnesses, piezoelectric constants, strained films and uncompensated vacancies weren't checked against measurements.", "Against denser k-meshes, in one or two doped cells, the semilocal permittivities, stiffnesses and e33 moved by 0.2% at most, and the shears' e by under 2%, but the one k-point splits tetragonal HfO2's two equal principal values by up to 6%.", "In 16 polar cells VASP, along our DFT code's patterns of shifts, differed on average by 2.9% in the ions' part of ε33, 3.7% in e33 and 0.6% in C33.", "In 3 doped hafnias, the standard deviation between two or three quasi-random arrangements was 0 to 2% in the monoclinic phase's mean static permittivity, 1 to 5% in the polar one's, 18 to 39% in the tetragonal one's and 7 to 43% in e33.", "In 5 doped zirconias, the standard deviation between two or three quasi-random arrangements was 0 to 1% in the monoclinic phase's mean static permittivity, 1 to 10% in the polar one's, 2 to 7% in the tetragonal one's and 3 to 32% in e33."], "phases": {"polar orthorhombic (Pca2₁)": {"mean_static_permittivity": {"r²SCAN+rVV10": 29.6, "r²SCAN": 35.2, "PBEsol": 33.3, "LDA": 28.2}, "static_permittivity_normal_to_the_film": {"r²SCAN+rVV10": 32.9, "r²SCAN": 45.1, "PBEsol": 37.4, "LDA": 30.3}, "static_permittivity_11_22_33": {"r²SCAN+rVV10": [25.3, 30.6, 32.9], "r²SCAN": [26.9, 33.7, 45.1], "PBEsol": [28.9, 33.8, 37.4], "LDA": [24.8, 29.3, 30.3]}, "mean_optical_permittivity": {"r²SCAN+rVV10": 4.95, "r²SCAN": 4.91, "PBEsol": 5.4, "LDA": 5.41}, "e33_C_per_m2": {"r²SCAN+rVV10": -2.41, "r²SCAN": -2.88, "PBEsol": -2.82, "LDA": -2.44}, "e31_C_per_m2": {"r²SCAN+rVV10": -2.97, "r²SCAN": -3.63, "PBEsol": -3.07, "LDA": -2.12}, "e32_C_per_m2": {"r²SCAN+rVV10": -2.94, "r²SCAN": -4.35, "PBEsol": -3.41, "LDA": -2.47}, "e15_C_per_m2": {"r²SCAN+rVV10": -0.77, "r²SCAN": -0.82, "PBEsol": -0.96, "LDA": -0.54}, "e24_C_per_m2": {"r²SCAN+rVV10": 0.26, "r²SCAN": -0.03, "PBEsol": 0.15, "LDA": 0.4}, "d33f_pm_per_V": {"r²SCAN+rVV10": -8.57, "r²SCAN": -11.73, "PBEsol": -11.39, "LDA": -8.5}, "C11_C22_C33_GPa": {"r²SCAN+rVV10": [223, 283, 296], "r²SCAN": [178, 258, 296], "PBEsol": [215, 264, 277], "LDA": [277, 300, 294]}, "C23_C13_C12_GPa": {"r²SCAN+rVV10": [82, 61, 54], "r²SCAN": [72, 48, 31], "PBEsol": [71, 59, 51], "LDA": [90, 85, 86]}, "C44_C55_C66_GPa": {"r²SCAN+rVV10": [73, 54, 70], "r²SCAN": [62, 43, 38], "PBEsol": [65, 48, 54], "LDA": [77, 65, 82]}, "gap_eV": {"r²SCAN+rVV10": 4.04, "r²SCAN": 4.08, "PBEsol": 3.56, "LDA": 3.52, "HSE06": 5.11}, "lattice_constants_A": {"r²SCAN+rVV10": [5.422, 5.157, 5.088], "r²SCAN": [5.438, 5.173, 5.109], "PBEsol": [5.405, 5.15, 5.074], "LDA": [5.359, 5.112, 5.022]}, "what_explains_them_in_r²SCAN+rVV10": {"volume_per_cation_site_A3": 35.56, "density_g_per_cm3": 5.842, "by_element": {"Ba": {"coordination": 6.9, "bond_A": 2.633, "bader_charge_e": 1.55, "mean_born_charge_e": 2.83, "shift_against_O_pm_per_MV_per_cm": 0.64, "shift_against_O_pm_per_percent_of_strain": -2.25}, "Zr": {"coordination": 6.3, "bond_A": 2.146, "bader_charge_e": 2.68, "mean_born_charge_e": 5.33, "shift_against_O_pm_per_MV_per_cm": 1.33, "shift_against_O_pm_per_percent_of_strain": -1.66}, "O": {"coordination": 3.1, "bond_A": 2.148, "bader_charge_e": -1.35, "mean_born_charge_e": -2.67}}, "mean_stress_in_the_plane_GPa": 6.7, "anions'_mean_polar_shift_A": 0.261, "vacancies'_and_guest_anions'_sites": [{"what": "anion vacancy", "bonded_sites": ["Ba", "Zr", "Zr"], "nearest_dopant_A": 2.1, "nearest_vacancy_A": 7.1}, {"what": "anion vacancy", "bonded_sites": ["Ba", "Zr", "Zr"], "nearest_dopant_A": 2.1, "nearest_vacancy_A": 7.1}], "effective_polar_frequency_per_cm": 265, "ions'_part_of_the_permittivity_33": {"linear": 28.0, "between fields of ±1 MV/cm": 28.5}, "with_the_ions_clamped": {"e33_C_per_m2": 0.53, "C33_GPa": 379}, "ions'_part_of_e33_C_per_m2": {"linear": -2.93, "between strains of ±0.5%": -2.93}}}, "tetragonal (P4₂/nmc)": {"not_found": "It distorted past our own limits for counting it as that phase. It ended 0.45 Å rms from the pure tetragonal phase, with 9 atoms over 0.7 Å from its sites, and 23% of the way to the antipolar phase."}, "monoclinic (P2₁/c)": {"orientation": "It has its long axis (when stress-free) in the film's plane and its twofold axis in the film's plane.", "mean_static_permittivity": {"r²SCAN+rVV10": 19.9, "r²SCAN": 20.6, "PBEsol": 21.0, "LDA": 19.6}, "static_permittivity_normal_to_the_film": {"r²SCAN+rVV10": 22.0, "r²SCAN": 22.6, "PBEsol": 23.2, "LDA": 21.8}, "static_permittivity's_principal_values": {"r²SCAN+rVV10": [17.0, 20.6, 22.2], "r²SCAN": [17.8, 21.3, 22.8], "PBEsol": [17.9, 21.6, 23.3], "LDA": [16.7, 20.2, 21.8]}, "mean_optical_permittivity": {"r²SCAN+rVV10": 4.8, "r²SCAN": 4.77, "PBEsol": 5.22, "LDA": 5.21}, "gap_eV": {"r²SCAN+rVV10": 4.14, "r²SCAN": 4.17, "PBEsol": 3.63, "LDA": 3.61, "HSE06": 5.22}, "lattice_constants_A": {"r²SCAN+rVV10": [5.422, 5.157, 5.17], "r²SCAN": [5.438, 5.173, 5.188], "PBEsol": [5.405, 5.15, 5.167], "LDA": [5.359, 5.112, 5.123]}, "what_explains_them_in_r²SCAN+rVV10": {"angles_deg": [90.1, 99.1, 90.0], "volume_per_cation_site_A3": 35.68, "density_g_per_cm3": 5.822, "by_element": {"Ba": {"coordination": 5.7, "bond_A": 2.551, "bader_charge_e": 1.54, "mean_born_charge_e": 2.89, "shift_against_O_pm_per_MV_per_cm": 0.89}, "Zr": {"coordination": 6.4, "bond_A": 2.132, "bader_charge_e": 2.67, "mean_born_charge_e": 5.27, "shift_against_O_pm_per_MV_per_cm": 0.66}, "O": {"coordination": 3.2, "bond_A": 2.136, "bader_charge_e": -1.34, "mean_born_charge_e": -2.64}}, "mean_stress_in_the_plane_GPa": -1.6, "vacancies'_and_guest_anions'_sites": [{"what": "anion vacancy", "bonded_sites": ["Ba", "Zr", "Zr"], "nearest_dopant_A": 2.1, "nearest_vacancy_A": 7.6}, {"what": "anion vacancy", "bonded_sites": ["Ba", "Zr", "Zr"], "nearest_dopant_A": 2.1, "nearest_vacancy_A": 7.6}], "effective_polar_frequency_per_cm": 337, "ions'_part_of_the_permittivity_33": {"linear": 17.1, "between fields of ±1 MV/cm": 17.1}}}}, "changes": {"from": "ZrO2 with Ba on 6.25% of the cation sites and compensating vacancies on 3.12% of the O sites, as a (001) film at 0% biaxial strain", "the polar phase's static permittivity normal to the film": {"r²SCAN+rVV10": 3.8, "r²SCAN": 14.6, "PBEsol": 7.1, "LDA": 2.0, "methods_agree_on_the_sign": "yes"}, "the polar phase's e33, in C/m²": {"r²SCAN+rVV10": -0.7, "r²SCAN": -1.33, "PBEsol": -1.15, "LDA": -0.49, "methods_agree_on_the_sign": "yes"}, "the polar phase's d33 with its plane clamped, in pm/V": {"r²SCAN+rVV10": -3.14, "r²SCAN": -6.79, "PBEsol": -5.91, "LDA": -2.32, "methods_agree_on_the_sign": "yes"}}, "r²SCAN+rVV10_structure_of_the_polar_phase": {"cell_A": [[10.844, 0.0, 0.0], [0.0, 10.314, 0.0], [0.002, -0.007, 10.175]], "fractional_positions": {"Ba": "0.0101 0.0272 0.0129; 0.7430 0.5232 0.7643", "Zr": "0.9822 0.9893 0.5000; 0.0196 0.7563 0.7525; 0.0216 0.7482 0.2459; 0.9899 0.4810 0.9981; 0.9792 0.4962 0.5032; 0.0078 0.2592 0.7425; 0.0080 0.2697 0.2725; 0.7698 0.9841 0.7449; 0.7624 0.9966 0.2554; 0.7481 0.7664 0.0225; 0.7349 0.7611 0.4919; 0.7659 0.4902 0.2469; 0.7291 0.2498 0.9949; 0.7293 0.2561 0.5032; 0.4916 0.9829 0.9940; 0.4808 0.9916 0.4953; 0.5008 0.7636 0.7371; 0.5152 0.7526 0.2477; 0.4911 0.4902 0.0044; 0.4853 0.4861 0.5013; 0.5100 0.2508 0.7460; 0.5146 0.2549 0.2498; 0.2584 0.9888 0.7537; 0.2646 0.9886 0.2519; 0.2427 0.7506 0.9981; 0.2316 0.7557 0.4992; 0.2600 0.4872 0.7400; 0.2665 0.4884 0.2488; 0.2531 0.2629 0.9871; 0.2327 0.2514 0.4971", "O": "0.8511 0.8354 0.8665; 0.8899 0.8526 0.6233; 0.8593 0.8644 0.3780; 0.8830 0.8421 0.1359; 0.9599 0.5901 0.8303; 0.8273 0.6028 0.5453; 0.9359 0.5846 0.3121; 0.8162 0.5822 0.0579; 0.8772 0.3283 0.8876; 0.8862 0.3559 0.6208; 0.8593 0.3572 0.3784; 0.8935 0.3552 0.1339; 0.9277 0.0850 0.7815; 0.8088 0.0835 0.5561; 0.9342 0.0922 0.3110; 0.7972 0.0948 0.0830; 0.6106 0.8590 0.8786; 0.6334 0.8844 0.6269; 0.6058 0.8875 0.3753; 0.6383 0.8935 0.1294; 0.5766 0.6482 0.5797; 0.6853 0.6595 0.3142; 0.5778 0.6518 0.0754; 0.5970 0.3637 0.8855; 0.6203 0.3760 0.6195; 0.6128 0.3926 0.3723; 0.6405 0.3847 0.1258; 0.6724 0.1352 0.8284; 0.5647 0.1452 0.5762; 0.6744 0.1562 0.3279; 0.5520 0.1491 0.0787; 0.3652 0.8578 0.8717; 0.3802 0.8614 0.6207; 0.3596 0.8534 0.3725; 0.3970 0.8602 0.1211; 0.4726 0.5945 0.8286; 0.3280 0.5974 0.5785; 0.4330 0.5879 0.3220; 0.3256 0.5872 0.0755; 0.3635 0.3685 0.8678; 0.3813 0.3538 0.6210; 0.3603 0.3565 0.3718; 0.3900 0.3546 0.1217; 0.4197 0.0956 0.8326; 0.3135 0.0929 0.5776; 0.4256 0.0931 0.3262; 0.2879 0.0889 0.0739; 0.1259 0.8746 0.8712; 0.1356 0.8929 0.6226; 0.1081 0.8847 0.3762; 0.1548 0.8646 0.1364; 0.2024 0.6508 0.8230; 0.0761 0.6516 0.5791; 0.1856 0.6480 0.3303; 0.0807 0.6355 0.0807; 0.1205 0.3869 0.8754; 0.1364 0.3866 0.6247; 0.1135 0.3959 0.3781; 0.1371 0.3514 0.1250; 0.1701 0.1491 0.8329; 0.0638 0.1605 0.5590; 0.1755 0.1520 0.3200"}}, "run_times": ["one phase's search with PET-MAD, and its r²SCAN+rVV10 relaxations in our DFT code, 3 runs (94 atoms): 1,095 to 1,394 s each on 4 vCPUs (AMD EPYC).", "one phase's search with PET-MAD, and its r²SCAN+rVV10 relaxations in our DFT code, 3 runs (94 atoms): 1,840 to 4,560 s each on 8 vCPUs (AMD EPYC).", "one phase's r²SCAN+rVV10 relaxations in our DFT code as a clamped film, with starts and steps from PET-MAD, 3 runs (94 atoms): 107 to 435 s each on 8 vCPUs (AMD EPYC, Intel Xeon).", "r²SCAN+rVV10 relaxations and responses to fields and strains, for 2 phases, in our DFT code (94 atoms): 2,227 s on 16 vCPUs (AMD EPYC).", "the phases relaxed again in r²SCAN, in our DFT code, with steps from PET-MAD (94 atoms): 292 s on 8 vCPUs (Intel Xeon).", "r²SCAN relaxations and responses to fields and strains, for 2 phases, in our DFT code (94 atoms): 1,529 s on 16 vCPUs (Intel Xeon).", "the phases relaxed again in PBEsol, in our DFT code, with steps from PET-MAD (94 atoms): 286 s on 8 vCPUs (Intel Xeon).", "PBEsol relaxations and responses to fields and strains, for 2 phases, in our DFT code (94 atoms): 1,418 s on 16 vCPUs (Intel Xeon).", "the phases relaxed again in LDA, in our DFT code, with steps from PET-MAD (94 atoms): 307 s on 8 vCPUs (Intel Xeon).", "LDA relaxations and responses to fields and strains, for 2 phases, in our DFT code (94 atoms): 3,218 s on 16 vCPUs (Intel Xeon).", "HSE06 single points in our DFT code, with a search for lower electronic states (94 atoms): 18 s on one H100."]}